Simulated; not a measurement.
{"formula": "Ti5Ga2P2", "space_group": "Cmce", "property": "optical response and colour of a metal", "method": {"name": "r²SCAN", "program": "dft", "known_error": "In our tests on 21 metals, its reflectance near 633 nm missed the measured one by 4 percentage points in the median, but by 19 to 28 in copper, TiN and AuAl₂, and in an earlier test by 38 in VN."}, "notes": ["The spectrum is that of independent particles, without local fields or spin–orbit coupling. The free electrons' damping isn't calculated, but taken as 0.1 eV. The transitions between bands are smeared by 0.1 eV, and their lifetimes, which would smooth peaks and dips, are left out.", "A reflectance is a flat surface's at normal incidence, and the colour is that of its mirror reflection in daylight. They and ε are means over polarisations. The film is free-standing and has that mean ε, and the sunlight is AM1.5G. The sphere is far smaller than the wavelength, and a value for a range is a mean over photon energy.", "The lowest plasmon is taken as the first energy at which ε₁ rises through zero with an ε₂ under 2, or under 5 if that zero is sharp. The strongest peak of energy loss can lie far higher. Over 8 eV ε₁ often grazes zero, so the plasmon can be many eV wide, and another zero could have counted. Its energy hasn't been tested against measurement."], "values": {"unscreened_plasma_energy_of_free_electrons_eV": 2.22, "least_unscreened_plasma_energy_over_polarisations_eV": 1.73, "polarisation_of_plasmon_and_onset": "along b", "lowest_plasmon_eV": 18.42, "interband_onset_eV": null, "reflectance_percent": {"450 nm": 48, "550 nm": 50, "633 nm": 52, "650 nm": 52}, "permittivity_at_633_nm": {"ε1": 3.0, "ε2": 20}, "interband_ε2": {"0.5 eV": 53, "0.75 eV": 37, "1 eV": 38, "1.25 eV": 31, "1.5 eV": 24, "2 eV": 20, "3 eV": 15, "5 eV": 11}, "colour_CIELAB": {"L*": 76, "a*": 2, "b*": 2, "C*": 3}, "sunlight_absorbed_by_an_opaque_piece_percent": 46, "daylight_through_a_10_nm_film_percent": 25, "width_of_hyperbolic_range_eV": 0.0, "absorption_of_a_small_sphere_in_water_um2_per_um3": {"400 to 700 nm": 14, "700 to 1350 nm": 5.1}, "mean_interband_ε2_from_800_to_2500_nm": 35}, "structure": {"cell": {"a": 12.77, "b": 6.658, "c": 6.54}, "sites": [["Ti", "4a", 0, 0, 0], ["Ti", "16g", 0.124, 0.1679, 0.3337], ["Ga", "8d", 0.2131, 0, 0], ["P", "8f", 0, 0.1324, 0.6342]], "relaxed_in": "r²SCAN", "starting_structure": "a calculated one from the Alexandria database"}, "ground_state": {"method": "r²SCAN", "program": "dft", "energy_above_hull_meV_per_atom": 88, "magnetic_order": "none"}, "notes_on_the_results": {"notes": ["The free electrons' plasma energy is 2.22 eV (1.7 along a, 2.5 along b and 2.3 along c). The plasmon is given for light polarised along b, where the crystal conducts best. That polarisation's ε₁ first rises through zero at 0.74 eV, but with an ε₂ of 37 that is too damped to count as a plasmon. The lowest zero that is sharp, or has little loss, is the plasmon at 18.42 eV.", "For light polarised along b, the ε₂ of the transitions between bands is already over 1 at 0.3 eV, the lowest energy that is looked at, so no onset is given. A clear window, in which it stays under 1 just above the plasmon, is looked for only where the plasmon lies under 5 eV.", "At 633 nm, depending on the polarisation, it reflects 51% along a, 51% along b and 54% along c, a contrast of 3 points.", "The absorption of a small sphere of it in water has no strong, clear peak between 0.5 and 5 eV, but rises to 43 μm² per μm³ by 5 eV. The sphere's plasmon needs ε₁ near −3.5 and a small ε₂.", "From 3.38 eV to 4.06 eV, ε₁ is negative for one polarisation and positive for another, and that is the widest of several such stretches. But to count as hyperbolic it has to be larger in size than ε₂ in both, and no such range is 0.05 eV wide. Within that stretch it comes nearest at 3.60 eV, where ε is −1.1 + 12i along a, −0.12 + 12i along b and 1.7 + 12i along c."]}, "run_times": {"this_property": ["r²SCAN single point with independent-particle optics (18 atoms, 240 k-points, 120-point k-mesh for the optics, 232 bands, k·p interpolation between the k-points): 71 s on 16 vCPUs (Intel Xeon)."]}}